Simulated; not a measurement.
{"formula": "Cd3SnBr8", "space_group": "R-3m", "property": "orbital make-up of the electronic states", "method": {"name": "r²SCAN+rVV10, with Löwdin's projections of the states", "program": "our DFT code", "known_error": "In our tests on 61 crystals, our DFT code and VASP agreed within 0.05 eV on a centre and 1 point on a share nine times in ten, but another choice of orbitals often changes a share by 10 to 60% of itself, and typically moves a centre by 0.1 eV, or by 0.3 for an early metal's d and 0.7 for a metal's p."}, "notes": ["Our DFT code projects the states on free atoms' orbitals, made orthogonal by Löwdin's method, and our own script averages over energy, so counts and shares are approximate.", "A shell's centre is the mean energy of the middle 80% of its filled states, over all its element's atoms, and its marks are the means around their 10% and 90% points. Its count includes its share of the bonds, so a formally empty shell has one too.", "In our tests against measurement (in arXiv:1505.05245 and arXiv:2007.11150), r²SCAN put the d states of Zn and Cd 1.6 to 3.2 eV too high.", "Energies are from the valence-band top, and states are counted down to −17 eV. A shell may have gaps between its marks, so its centre is a mean and needn't be a level. Weight in a distant band can pull a mark far out, and the centre too.", "The shares of the highest filled and the lowest empty state are means over any states that are degenerate with them. Those within 0.3 eV can differ, since a flatter band nearby can outweigh that state.", "These states are calculated without spin–orbit coupling, which would split Br 4p and Sn 5p.", "The remaining notes are on the crystal's structure and ground state.", "The gap of a halide in r²SCAN+rVV10 is typically 25 to 35% too narrow, by our tests."], "caution": "Some of these results are doubtful; see the notes after them.", "values": {"filled_shells": {"Cd 4d": {"electrons_per_atom": 10.0, "centre_eV": -8.25, "lower_mark_eV": -8.4, "upper_mark_eV": -8.1}, "Sn 5s": {"electrons_per_atom": 2.0, "centre_eV": -4.94, "lower_mark_eV": -7.5, "upper_mark_eV": -0.1}, "Sn 5p": {"electrons_per_atom": 1.5, "centre_eV": null, "lower_mark_eV": null, "upper_mark_eV": -2.4}, "Br 4p": {"electrons_per_atom": 5.5, "centre_eV": -2.63, "lower_mark_eV": -4.5, "upper_mark_eV": -1.4}}, "shares_within_0.3_eV_of_the_valence_band_top_percent": {"Br 4p": 69, "Sn 5s": 29, "the rest": 1}, "shares_within_0.3_eV_of_the_conduction_band_bottom_percent": {"Br 4p": 23, "the rest": 76}, "shares_of_the_highest_filled_state_percent": {"Br 4p": 70, "Sn 5s": 29, "the rest": 1}, "shares_of_the_lowest_empty_state_percent": {"Br 4p": 21, "the rest": 79}}, "structure": {"cell": {"a": 8.138, "c": 18.921}, "sites": [["Cd", "9d", 0.5, 0, 0.5], ["Sn", "3b", 0, 0, 0.5], ["Br", "6c", 0, 0, 0.2486], ["Br", "18h", 0.1572, 0.8428, 0.0822]], "relaxed_in": "r²SCAN+rVV10", "starting_structure": "a calculated one from the Alexandria database"}, "ground_state": {"method": "r²SCAN+rVV10", "program": "our DFT code", "energy_above_hull_meV_per_atom": 26, "magnetic_order": "none"}, "notes_on_the_results": {"notes": ["Part of Sn 5p lies far down, among the s bands, which pull its lower mark down to −15.0 eV, and can pull its centre too, which comes out at −4.77 eV, so neither is given as a value.", "The rest of the states lies in shells that aren't named, such as most elements' outer s, or in no orbital, as between the atoms. At the conduction-band bottom it is so large that the named shells are a poor description. Most metals' empty p shells aren't projected on, so their neighbours' counts and shares take in part of that weight.", "The remaining notes are on the crystal's structure and ground state.", "The crystal's relaxation began in space group C2/m with 12 atoms in the primitive cell, and ended within 0.03 Å of the higher symmetry of space group R-3m."]}, "run_times": {"this_property": ["Our DFT code, r²SCAN+rVV10 single point with density of states (12 atoms, 4×4×4 k-mesh, 9×9×9 k-mesh for the density of states): 10 s on 16 vCPUs (AMD EPYC)."]}}